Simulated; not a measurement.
{"formula": "Sr2BiSe4", "space_group": "Pbam", "property": "Bader charges", "method": {"name": "r²SCAN+rVV10, with Bader's analysis of the density", "program": "our DFT code", "known_error": "In our tests on over 100 crystals, our DFT code's and VASP's mean charges of an element differed by 0.01 e in the median, and by about 0.3 e at most, in perchlorates, where our DFT code's match a calculation with all the electrons."}, "notes": ["Sites are numbered by element in the order of the structure's list, and are given only where an element's atoms differ by 0.05 e or more.", "A Bader charge is not an oxidation state: in a salt it's usually smaller, and in an alloy it also counts how the atoms share the space.", "Our own script averages the atoms' charges, and gives any maximum of the density on a bond between two like atoms of a non-metal or metalloid to those atoms.", "Electrons between the atoms, as in an electride, count as an atom's unless the density has a maximum there.", "The values leave out spin–orbit coupling."], "structure": {"cell": {"a": 7.83, "b": 12.056, "c": 4.394}, "sites": [["Sr", "4g", 0.0979, 0.3167, 0], ["Bi", "2b", 0, 0, 0.5], ["Se", "4g", 0.2331, 0.0567, 0], ["Se", "4h", 0.1309, 0.7831, 0.5]], "relaxed_in": "r²SCAN+rVV10", "starting_structure": "a calculated one from the Alexandria database"}, "values": {"mean_charges_e": {"Sr": 1.51, "Bi": 1.17, "Se": -1.05}, "charges_of_unlike_sites_e": {"Se1": -1.0, "Se2": -1.1}, "mean_basin_volumes_Å3": {"Sr": 19.7, "Bi": 23.1, "Se": 36.1}}, "ground_state": {"method": "r²SCAN+rVV10", "program": "our DFT code", "energy_above_hull_meV_per_atom": 105, "magnetic_order": "none"}, "run_times": {"this_property": ["Our DFT code, r²SCAN+rVV10 single point with Bader charges (14 atoms, 240 k-points): 43 s on 16 vCPUs (Intel Xeon)."]}}